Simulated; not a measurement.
{"formula": "BiIn2Se4", "space_group": "P4/nnc", "property": "refractive index and optical absorption", "method": {"name": "r²SCAN+rVV10 by independent particles, moved to HSE06's gap, without excitons, local fields, phonons or spin–orbit coupling", "program": "dft", "known_error": "In our tests on 54 crystals with direct gaps over 1.2 eV, it missed the refractive index measured below the gap by 3% on average, while Abbe numbers were about a quarter too high, and absorption near the edge was often only half the measured."}, "notes": ["If p, d or f levels of Bi form a band edge, spin–orbit coupling mixes them, which can brighten a weak or forbidden transition, though not one that parity forbids.", "The onsets share the error of HSE06's gap. In our tests on 56 compounds of Tl, Pb or Bi, HSE06 without spin–orbit coupling missed the measured gap by 0.5 eV on average, and was usually too wide.", "The remaining notes are on the crystal's structure and ground state.", "Without spin–orbit coupling, the gap in r²SCAN+rVV10 of a compound of Pb, Bi or Po can be far wider than the real one, as it is in PbTe and Bi₂Te₃.", "With spin–orbit coupling a gap in r²SCAN+rVV10 is usually too narrow, so it needn't be nearer the real one than the gap without."], "caution": "Some of these results are doubtful; see the notes after them.", "structure": {"origin_choice": 2, "cell": {"a": 7.837, "c": 13.611}, "sites": [["Bi", "4e", 0.25, 0.25, 0.1322], ["In", "4c", 0.25, 0.75, 0.75], ["In", "4d", 0.25, 0.75, 0], ["Se", "16k", 0.064, 0.5789, 0.1257]], "relaxed_in": "r²SCAN+rVV10", "starting_structure": "a guess, made by putting other elements into another crystal's structure, and relaxing or resizing it with learned potentials"}, "values": {"refractive_index_at_long_wavelengths": 2.86, "electronic_permittivity": 8.19, "refractive_index_at_589_nm": 3.24, "refractive_index_at_589_nm_by_polarisation": {"across c": 3.29, "along c": 3.16}, "birefringence_at_long_wavelengths": 0.076, "birefringence_at_589_nm": 0.132, "abbe_number": null, "onset_of_direct_absorption_at_1_per_μm_eV": 2.61, "onset_above_band_gap_eV": 0.31, "onset_of_direct_absorption_at_10_per_μm_eV": 2.73, "direct_absorption_at_589_nm_per_μm": 0, "efficiency_of_an_ideal_solar_cell_0.5_μm_thick_by_direct_absorption_percent": 9.8}, "ground_state": {"method": "r²SCAN+rVV10", "program": "dft", "energy_above_hull_meV_per_atom": 0, "magnetic_order": "none"}, "notes_on_the_results": {"notes": ["Every transition is moved up by 0.40 eV, which makes the least direct gap 2.46 eV, as in HSE06. The band gap in HSE06 is 2.29 eV, and without phonons nothing is absorbed between the two.", "The transition across r²SCAN+rVV10's least direct gap, at A, is weak: its Kane energy 2|p|²/m is 0.09 eV, as a mean over polarisations (0.14 across c and 0.00 along c). Several states lie at each end, and the Kane energy is summed over those at one end. The first transition at that point whose mean Kane energy is 1 eV or more lies 0.05 eV higher.", "The polarisations' onsets lie close together: their spread, from where one reaches 1 per μm to where all do, is 0.03 eV.", "Up to 9 eV, the mean ε₂, smoothed, has peaks of 16 at 4.5 eV and 7.0 at 7.0 eV.", "The mean index rises by 0.5215 from 656 to 486 nm, for an Abbe number of 4.3, which doesn't count, since the crystal absorbs at or near those wavelengths.", "Sunlight (AM1.5G) offers 9.1 mA/cm² above the band gap of 2.29 eV, of which a film 500 nm thick on a mirror, with no reflection at its front, absorbs 5.4 by direct transitions. With only the radiative loss of a perfect absorber with that gap, a film's efficiency would be 9.8%.", "Spin–orbit coupling, which is left out, narrows the least direct gap by 0.44 eV, and may move the onsets by as much. The absorption at 589 nm could then be much stronger. A solar cell's efficiency could be far from this one.", "The remaining notes are on the crystal's structure and ground state.", "The ground state's band edges weren't searched for again with spin–orbit coupling, so its gap with that may be too wide."]}, "run_times": {"this_property": ["HSE06 single point with band energies (28 atoms, 18 k-points, bands at 2 k-points): 59 s on 32 vCPUs (AMD EPYC).", "r²SCAN+rVV10 single point with independent-particle optics (28 atoms, 18 k-points, 146 empty bands): 11 min on 16 vCPUs (AMD EPYC).", "r²SCAN+rVV10 single point with independent-particle optics (28 atoms, 18 k-points, 1 k-point for the optics, 53 empty bands): 85 s on 4 vCPUs (AMD EPYC).", "Together these used 3.5 vCPU-hours."]}}